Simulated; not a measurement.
{"material": "amorphous SiO₂/largely crystalline HfO₂ with an oxide layer of 50% Ge and 50% Sr, at 3.6×10¹⁴ cations/cm²", "family": "thinner and thicker dipole layers between amorphous silica and largely crystalline hafnia", "design": {"dopant": "Sr", "codopant": "Ge", "share": 50, "cations": 4}, "added_cations_1e14_per_cm2": {"Ge": 1.81, "Sr": 1.81}, "method": "Learned potentials made this structure. NEP89 quenched the two films, and PET-MAD relaxed them, and then, with every mass set to 25 u, melted the middle of the stack at 5000 K, held it at 3200 K for 4.5 ps, cooled it to 1400 K in 9 ps and then to 100 K, and relaxed it. r²SCAN at 500 eV (PAW, Γ point, dipole correction) then relaxed it for up to 12 steps, towards 0.12 eV/Å. Atoms tagged 0 stayed where the potentials put them, and those tagged 2 moved as one body. The undoped stacks' and crystalline oxides' values were calculated beforehand in the DFT code, with the same PAW files. A threshold shift is the vacuum step of a blank, which is the same stack with a layer of HfO₂, less this stack's. The blank's layer has as many cations as this one. What HSE06 adds to the blank is taken from a blank with eight. No cell was tested for whether bonds still join the silica to the hafnia.", "check_against_measurements": "At this dose the method failed its check. With La, Al and Y, mean shifts from the blank were 0.165 V off, where predicting no shift gives 0.166, though the three came out in the measured order. From the stack with no layer, which wasn't the check's zero, they were 0.05 V off. The measured values were interpolated or scaled from other doses, and the other elements and quantities are unchecked at this one. No measured shift was compared for Ge. Measured with Sr alone, in other stacks: the most negative of five caps of unknown dose (Kirsch et al., Applied Physics Letters, 2008), whose shifts were 0.25 to 0.6 V in size (Sivasubramani et al., VLSI Symposium 2007).", "limits": "There is no silicon channel, gate metal or fixed charge, and the layer was put at the interface by hand. The potentials have no explicit long-range electrostatics. PET-MAD's energies favour large dipoles more than r²SCAN's do, so it probably exaggerates differences between layers. The slab's free faces can set its gap. The melt's height is fixed by an assumed volume for each oxide, which the added thickness mostly repeats.", "note": "This is one small glass. Its step scatters from glass to glass by 0.6 to 1.2 V, depending on the layer, so only the mean of many is a prediction. A state's shares are as the DFT code divides it among the atoms, and another division would give other shares.", "zero_of_the_shifts": "The blank only adds HfO₂ to HfO₂, which should shift nothing, yet its vacuum step lies 0.21 ± 0.05 V from that of the stack with no layer, for an unknown cause. So the zero of these shifts is unsure by about that much, and those from the blank were mostly more negative than the measured ones.", "threshold_shift_of_all_cells_V": {"mean": -0.44, "standard_error": 0.072, "cells": 128, "mean_from_the_stack_with_no_layer": -0.226}, "r2SCAN": {"vacuum_step_hafnia_less_silica_eV": -0.665, "slab_gap_eV": 3.864, "highest_filled_state_shares": {"O": 0.96, "Si": 0.0, "Hf": 0.04, "Ge": 0.0, "Sr": 0.0}, "lowest_empty_state_shares": {"O": 0.63, "Si": 0.03, "Hf": 0.14, "Ge": 0.19, "Sr": 0.02}, "threshold_shift_V": -0.677, "largest_force_left_eV_per_angstrom": 0.107, "dopants": {"Ge": {"effective_coordination_number": 3.97, "oxygen_bond_angstrom": 1.754, "share_of_its_oxygens_on_Si": 0.29, "share_of_its_oxygens_on_Hf": 0.71}, "Sr": {"effective_coordination_number": 5.3, "oxygen_bond_angstrom": 2.578, "share_of_its_oxygens_on_Si": 0.25, "share_of_its_oxygens_on_Hf": 0.92}}, "Si_O_Si_bridges": 45, "oxygens_on_one_Si": 6, "O_O_bonds": 0}, "structure_from_the_learned_potentials": {"cell_angstrom": [10.5, 10.5, 28.0], "elements": "O O O O O Si Si O Si Si Si O Si Si O O O Si O Si Si O O Si Si Si O O O O O Si O O O O O O O O Si O O O Si O O O O O O O O Si O O O Si Si O Si Si Si O Si O Si O O O O O Hf O O O Hf O Hf O O O O O O O Hf O O O Hf Hf O O O O Hf O O O O O O Hf Hf O Hf O Hf O O Hf O O Hf Hf O O Hf O Hf O Hf O Hf O Hf O O Hf O Hf O O Hf O O O O O O O Hf Hf O O Ge O O Ge O Sr Sr O", "tags": "1010110000001111001011010011000100110011101000010101110010110100101101102112222212121122122122212121111111122221112221122112111222121212212112111111111111", "positions_angstrom": [[0.332, 6.116, 11.883], [6.463, 9.793, 5.347], [8.109, 5.903, 12.387], [7.145, 3.904, 5.728], [9.834, 1.903, 14.839], [9.349, 0.841, 9.098], [5.062, 9.721, 6.185], [4.737, 3.018, 6.271], [2.286, 0.317, 6.265], [1.471, 7.931, 7.534], [6.609, 5.971, 8.62], [3.157, 4.156, 8.001], [1.924, 6.019, 11.598], [9.492, 5.184, 11.943], [1.392, 8.313, 9.157], [2.673, 4.866, 12.499], [5.326, 6.929, 8.246], [5.747, 4.28, 6.463], [1.401, 8.778, 14.155], [3.699, 2.698, 7.461], [1.228, 9.709, 10.008], [5.443, 5.337, 12.406], [3.79, 0.089, 5.629], [4.079, 5.105, 13.252], [8.681, 3.822, 6.296], [6.807, 9.943, 8.615], [10.196, 10.181, 9.812], [3.588, 9.636, 12.862], [4.597, 8.189, 6.076], [6.177, 4.528, 8.014], [0.676, 4.201, 8.64], [3.43, 1.567, 9.939], [8.748, 3.639, 7.916], [8.982, 10.395, 5.408], [9.886, 4.156, 13.141], [6.733, 5.917, 10.204], [1.889, 9.407, 6.977], [8.011, 6.479, 7.9], [9.764, 2.214, 9.842], [8.435, 9.334, 12.094], [2.16, 4.218, 9.256], [4.516, 2.015, 8.68], [4.736, 1.115, 14.095], [9.978, 0.842, 7.624], [9.97, 1.032, 6.008], [5.452, 10.163, 7.724], [8.366, 7.775, 5.585], [2.469, 2.884, 10.138], [2.732, 6.909, 7.282], [1.246, 9.546, 11.637], [0.962, 0.732, 5.401], [4.144, 1.305, 11.375], [7.724, 0.734, 9.081], [2.196, 8.839, 12.743], [9.45, 2.54, 5.649], [2.49, 1.681, 7.138], [6.267, 7.76, 12.124], [7.912, 9.303, 5.926], [6.951, 9.181, 11.612], [6.573, 9.145, 9.994], [9.066, 6.73, 6.64], [6.638, 6.247, 11.766], [4.341, 6.862, 6.936], [4.889, 5.607, 6.031], [4.601, 0.378, 12.646], [9.337, 5.275, 5.958], [9.734, 3.69, 9.197], [6.078, 10.369, 12.3], [0.046, 7.358, 6.97], [2.302, 5.592, 10.092], [9.275, 4.611, 10.449], [7.828, 9.237, 7.56], [9.628, 9.339, 21.113], [3.228, 7.996, 16.318], [3.75, 4.271, 16.845], [0.241, 0.589, 20.833], [6.959, 7.588, 22.204], [5.808, 2.339, 22.643], [4.368, 2.337, 21.123], [3.0, 9.33, 22.586], [4.203, 0.299, 16.54], [0.556, 5.839, 22.649], [1.82, 6.218, 18.165], [5.808, 5.842, 22.643], [3.795, 6.295, 14.294], [9.634, 5.911, 18.913], [6.96, 4.09, 22.209], [2.999, 5.834, 22.597], [4.4, 2.638, 19.052], [0.241, 4.087, 20.836], [9.625, 2.339, 21.116], [1.605, 9.394, 16.217], [2.963, 0.587, 20.638], [5.488, 4.087, 20.827], [3.0, 2.329, 22.602], [1.945, 0.742, 15.349], [9.627, 5.839, 21.112], [9.286, 2.118, 18.447], [0.556, 2.336, 22.653], [7.207, 4.234, 17.964], [4.142, 5.616, 19.061], [0.769, 3.707, 17.877], [5.914, 8.995, 15.082], [3.446, 2.165, 15.557], [4.974, 7.382, 15.517], [6.051, 5.388, 15.614], [0.663, 2.08, 16.491], [5.49, 7.585, 20.818], [4.371, 5.835, 21.122], [2.966, 7.575, 20.637], [8.247, 2.343, 22.581], [0.183, 7.606, 18.367], [9.444, 9.201, 18.905], [2.581, 1.972, 17.546], [1.708, 7.584, 22.222], [1.706, 4.084, 22.229], [8.216, 4.089, 20.624], [1.79, 8.877, 18.248], [3.408, 7.554, 18.43], [8.216, 0.593, 20.624], [6.957, 0.59, 22.206], [4.316, 9.303, 19.025], [8.626, 0.278, 17.967], [8.247, 9.34, 22.574], [9.131, 4.144, 18.138], [6.426, 0.484, 17.888], [4.464, 0.708, 18.445], [2.964, 4.077, 20.645], [0.557, 9.337, 22.65], [4.373, 9.335, 21.115], [7.438, 3.317, 14.028], [1.708, 0.585, 22.224], [1.818, 3.277, 15.27], [0.244, 7.59, 20.828], [2.668, 3.901, 18.521], [5.808, 9.339, 22.636], [8.248, 5.843, 22.576], [0.051, 0.169, 16.93], [8.218, 7.587, 20.621], [5.327, 7.021, 17.445], [2.573, 7.406, 12.063], [5.486, 0.589, 20.821], [5.479, 4.996, 17.657], [6.117, 0.339, 15.773], [9.454, 4.26, 16.069], [2.44, 0.279, 9.643], [6.027, 3.771, 14.906], [5.663, 2.518, 16.066], [0.191, 7.86, 16.412], [9.129, 3.438, 14.537], [8.075, 0.087, 16.014], [1.542, 5.701, 15.651], [9.583, 10.062, 13.948], [4.439, 3.715, 14.067]]}, "structure_after_r2SCAN": {"cell_angstrom": [10.5, 10.5, 28.0], "elements": "O O O O O Si Si O Si Si Si O Si Si O O O Si O Si Si O O Si Si Si O O O O O Si O O O O O O O O Si O O O Si O O O O O O O O Si O O O Si Si O Si Si Si O Si O Si O O O O O Hf O O O Hf O Hf O O O O O O O Hf O O O Hf Hf O O O O Hf O O O O O O Hf Hf O Hf O Hf O O Hf O O Hf Hf O O Hf O Hf O Hf O Hf O Hf O O Hf O Hf O O Hf O O O O O O O Hf Hf O O Ge O O Ge O Sr Sr O", "tags": "1010110000001111001011010011000100110011101000010101110010110100101101102112222212121122122122212121111111122221112221122112111222121212212112111111111111", "positions_angstrom": [[0.396, 6.141, 11.865], [6.463, 9.793, 5.347], [8.168, 5.869, 12.396], [7.145, 3.904, 5.728], [10.02, 1.691, 14.574], [9.359, 0.842, 9.107], [5.062, 9.721, 6.185], [4.737, 3.018, 6.271], [2.286, 0.317, 6.265], [1.471, 7.931, 7.534], [6.609, 5.971, 8.62], [3.157, 4.156, 8.001], [1.984, 5.993, 11.564], [9.564, 5.188, 11.92], [1.388, 8.307, 9.145], [2.713, 4.806, 12.434], [5.326, 6.929, 8.246], [5.747, 4.28, 6.463], [1.587, 8.647, 14.055], [3.699, 2.698, 7.461], [1.257, 9.702, 9.996], [5.509, 5.244, 12.301], [3.79, 0.089, 5.629], [4.152, 4.977, 13.152], [8.681, 3.822, 6.296], [6.807, 9.943, 8.615], [10.235, 10.207, 9.822], [3.725, 9.591, 12.712], [4.597, 8.189, 6.076], [6.177, 4.528, 8.014], [0.676, 4.201, 8.64], [3.45, 1.553, 9.932], [8.748, 3.639, 7.916], [8.982, 10.395, 5.408], [10.019, 4.129, 13.056], [6.818, 5.903, 10.183], [1.889, 9.407, 6.977], [8.011, 6.479, 7.9], [9.756, 2.224, 9.843], [8.52, 9.151, 11.971], [2.158, 4.191, 9.25], [4.516, 2.015, 8.68], [4.914, 1.026, 13.999], [9.978, 0.842, 7.624], [9.97, 1.032, 6.008], [5.452, 10.163, 7.724], [8.366, 7.775, 5.585], [2.471, 2.858, 10.129], [2.732, 6.909, 7.282], [1.317, 9.492, 11.612], [0.962, 0.732, 5.401], [4.228, 1.296, 11.326], [7.732, 0.719, 9.099], [2.346, 8.778, 12.645], [9.45, 2.54, 5.649], [2.49, 1.681, 7.138], [6.289, 7.699, 12.1], [7.912, 9.303, 5.926], [7.019, 9.085, 11.544], [6.588, 9.068, 9.94], [9.066, 6.73, 6.64], [6.704, 6.195, 11.746], [4.341, 6.862, 6.936], [4.889, 5.607, 6.031], [4.74, 0.335, 12.547], [9.337, 5.275, 5.958], [9.736, 3.695, 9.193], [6.215, 10.339, 12.184], [0.046, 7.358, 6.97], [2.32, 5.573, 10.052], [9.307, 4.647, 10.423], [7.828, 9.237, 7.56], [9.941, 9.096, 20.891], [3.503, 7.901, 16.154], [3.875, 4.03, 16.615], [0.554, 0.346, 20.612], [7.273, 7.345, 21.982], [6.121, 2.096, 22.422], [4.682, 2.094, 20.902], [3.313, 9.087, 22.364], [4.408, 0.197, 16.402], [0.869, 5.596, 22.428], [2.102, 5.988, 17.987], [6.122, 5.599, 22.422], [3.895, 6.133, 14.227], [9.915, 5.686, 18.724], [7.274, 3.846, 21.988], [3.312, 5.59, 22.376], [4.66, 2.42, 18.815], [0.555, 3.844, 20.615], [9.939, 2.096, 20.894], [1.834, 9.23, 16.087], [3.276, 0.344, 20.417], [5.802, 3.844, 20.606], [3.313, 2.086, 22.38], [2.146, 0.58, 15.228], [9.94, 5.596, 20.89], [9.549, 1.891, 18.261], [0.87, 2.093, 22.431], [7.422, 4.088, 17.805], [4.433, 5.362, 18.83], [0.946, 3.592, 17.633], [6.108, 8.883, 14.954], [3.609, 2.055, 15.453], [5.2, 7.231, 15.323], [6.258, 5.199, 15.33], [0.813, 1.899, 16.307], [5.803, 7.342, 20.596], [4.684, 5.592, 20.901], [3.279, 7.332, 20.416], [8.56, 2.1, 22.36], [0.448, 7.383, 18.201], [9.711, 8.975, 18.71], [2.682, 1.821, 17.414], [2.022, 7.341, 22.001], [2.02, 3.841, 22.007], [8.529, 3.846, 20.403], [2.047, 8.66, 18.101], [3.696, 7.326, 18.218], [8.529, 0.35, 20.402], [7.27, 0.346, 21.985], [4.632, 9.042, 18.815], [8.858, 0.053, 17.806], [8.561, 9.096, 22.352], [9.329, 3.923, 18.009], [6.659, 0.293, 17.724], [4.697, 0.474, 18.303], [3.277, 3.834, 20.423], [0.871, 9.094, 22.429], [4.686, 9.092, 20.894], [7.594, 3.065, 13.744], [2.022, 0.342, 22.003], [1.948, 3.077, 15.065], [0.557, 7.346, 20.607], [2.841, 3.736, 18.336], [6.122, 9.096, 22.415], [8.561, 5.6, 22.354], [0.234, -0.04, 16.742], [8.532, 7.344, 20.4], [5.55, 6.76, 17.198], [2.718, 7.358, 11.949], [5.8, 0.346, 20.6], [5.678, 4.702, 17.365], [6.329, 0.224, 15.636], [9.562, 3.961, 15.908], [2.473, 0.26, 9.626], [6.195, 3.591, 14.612], [5.892, 2.455, 15.912], [0.438, 7.641, 16.262], [9.267, 3.212, 14.343], [8.281, -0.071, 15.844], [1.664, 5.461, 15.508], [9.754, 9.857, 13.81], [4.555, 3.552, 13.869]]}, "run_times": ["melt and quench of 2 cells with the learned potential PET-MAD, 64 runs (154 atoms): 1,842 to 5,367 s each on 4 vCPUs (AMD EPYC, Intel Xeon).", "r²SCAN relaxation, 128 runs (154 atoms): 109 to 813 s each on 16 vCPUs (AMD EPYC, Intel Xeon).", "HSE06 single point, 4 runs (154 atoms): 447 to 645 s each on 16 vCPUs (AMD EPYC)."]}